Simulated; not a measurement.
{"formula": "Hf3Ti3In2", "space_group": "Pmmm", "property": "electric field gradients and quadrupole couplings", "method": {"name": "r²SCAN", "program": "dft", "known_error": "In our tests on 74 crystals, none a known magnet or with a U, 83 quadrupole couplings lay typically 10% from the measured ones, but small ones can be far off, and in four salts with nearly degenerate d orbitals Fe's Mössbauer splittings were mostly 1.6 to 3 times too large."}, "notes": ["The gradients are for atoms at rest. Vzz is the tensor's principal value of largest size. A coupling is the size of eQVzz/h, for the isotope's tabulated quadrupole moment Q (Stone, IAEA, INDC(NDS)-0833, 2021). A site's number counts its element's sites in the structure's order.", "Spin–orbit coupling is left out, which can move the gradients at and beside Hf and In. In our tests it moved some heavy elements' by next to nothing, and Bi's in Bi₂Se₃ by over half.", "The gradients are those of the magnetic state, whose order, uneven filling of the orbitals or slight distortion can give a site a gradient or an asymmetry that the structure's symmetry forbids. Where it makes a site's atoms differ, the largest is given. An NQR line leaves out the hyperfine field of that order, which would split it."], "caution": "The crystal's structure or ground state is in some doubt; see the notes after the results.", "values": {"sites": {"Hf1": {"Vzz_1e21_V_per_m2": -8.26, "asymmetry": 0.74, "isotope": "177Hf", "quadrupole_coupling_size_MHz": 673, "highest_NQR_line_MHz": 136}, "Hf2": {"Vzz_1e21_V_per_m2": -13.6, "asymmetry": 0.25, "isotope": "177Hf", "quadrupole_coupling_size_MHz": 1110, "highest_NQR_line_MHz": 236}, "Ti1": {"Vzz_1e21_V_per_m2": -5.34, "asymmetry": 0.29, "isotope": "49Ti", "quadrupole_coupling_size_MHz": 31.9, "highest_NQR_line_MHz": 6.77}, "Ti2": {"Vzz_1e21_V_per_m2": -3.71, "asymmetry": 0.28, "isotope": "49Ti", "quadrupole_coupling_size_MHz": 22.2, "highest_NQR_line_MHz": 4.71}, "Ti3": {"Vzz_1e21_V_per_m2": -4.24, "asymmetry": 0.22, "isotope": "49Ti", "quadrupole_coupling_size_MHz": 25.3, "highest_NQR_line_MHz": 5.4}, "In": {"Vzz_1e21_V_per_m2": -1.17, "asymmetry": 0.28, "Vzz_axis": "along a", "isotope": "115In", "quadrupole_coupling_size_MHz": 21.8, "highest_NQR_line_MHz": 3.61}}}, "structure": {"cell": {"a": 4.32, "b": 4.357, "c": 8.493}, "sites": [["Hf", "1a", 0, 0, 0], ["Hf", "2r", 0, 0.5, 0.2601], ["Ti", "1c", 0, 0, 0.5], ["Ti", "1f", 0.5, 0.5, 0], ["Ti", "1h", 0.5, 0.5, 0.5], ["In", "2s", 0.5, 0, 0.2554]], "relaxed_in": "r²SCAN", "starting_structure": "a calculated one from the Alexandria database"}, "ground_state": {"method": "r²SCAN", "program": "dft", "energy_above_hull_meV_per_atom": 18, "magnetic_order": "ferrimagnetic"}, "notes_on_the_results": {"notes": ["By Löwdin's projections, In's p orbital along the axis of Vzz holds 0.92 electrons, and the two across it 0.92 each on average. These counts move charge from anions to cations, so they compare only between sites with like neighbours, and to about 0.03 electron. In our tests an imbalance of under 0.2 electron followed the gradient poorly.", "At Hf1, Hf2, Ti1, Ti2 and Ti3, a coarser mesh of k-points may change the gradient by up to a quarter, or by 0.04 × 10²¹ V/m² where it is small.", "The remaining notes are on the crystal's structure and ground state.", "Only some starts reach its moments, and DFT often gives such a metal moments that the real one lacks, so this one's may not be real."]}, "run_times": {"this_property": ["r²SCAN single point with electric field gradients, 2 runs (8 atoms, spin-polarised): 59 s (1,210 k-points) and 1.9 min (2,548 k-points) on 16 vCPUs (AMD EPYC).", "r²SCAN single point (8 atoms, 512 k-points, spin-polarised): 47 s on 16 vCPUs (AMD EPYC).", "Together these used 58 vCPU-minutes."]}}